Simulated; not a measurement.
{"formula": "BiMg2O2(PO4)", "space_group": "Cmcm", "property": "large polarons", "method": {"name": "r²SCAN, by Fröhlich's model and Feynman's solution of it, from the band masses, the Born charges and the vibrations at Γ", "program": "dft", "known_error": "In our tests on six simple semiconductors and halides, the electrons' coupling lay within 20% of the value that follows from measurements in five (listed by Devreese, arXiv:cond-mat/0004497) and was half of it in CuCl (whose measured phonon we took from memory), and holes, edges of d or f bands and compounds of Pb, Bi or Po weren't tested."}, "notes": ["Spin–orbit coupling is left out. Where an edge is made of the levels of Bi, other than s levels, it can change that carrier's mass severalfold, and the other values change with the mass.", "Masses are in electron masses, at the polar phonons' energy from each band edge, and α is the Fröhlich coupling. The model leaves out short-range forces, which can trap a carrier whatever its α.", "Here k is in the reciprocal vectors of the cell that is given.", "The remaining notes are on the crystal's structure and ground state.", "With spin–orbit coupling a gap in r²SCAN is usually too narrow, so it needn't be nearer the real one than the gap without."], "values": {"electron_frohlich_coupling": 4.85, "electron_polaron_binding_meV": 226, "electron_polaron_mass_m_e": null, "hole_frohlich_coupling": 8.85, "hole_polaron_binding_meV": null, "hole_polaron_mass_m_e": null, "mean_longitudinal_polar_phonon_meV": 43}, "structure": {"cell": {"a": 7.802, "b": 11.939, "c": 5.285}, "sites": [["Bi", "4c", 0, 0.0969, 0.25], ["Mg", "8g", 0.1954, 0.4037, 0.25], ["P", "4c", 0, 0.698, 0.25], ["O", "8e", 0.1712, 0, 0], ["O", "8f", 0, 0.3764, 0.5079], ["O", "8g", 0.1622, 0.7691, 0.25]], "relaxed_in": "r²SCAN", "starting_structure": "a calculated one from the Materials Project"}, "ground_state": {"method": "r²SCAN", "program": "dft", "energy_above_hull_meV_per_atom": 0, "magnetic_order": "none"}, "notes_on_the_results": {"notes": ["ε∞ is 3.30 and ε₀ is 15.1, and 1/ε∞ − 1/ε₀, as a mean over directions, is 0.231. The longitudinal polar modes that screen most lie between 10 and 127 meV. One mean stands for them only roughly.", "Electrons, at a point near k = (0.54, 0, 0): the conductivity mass is 0.90, and α uses ⟨√m⟩² = 1.2. Summed over the polar modes, α is 4.85, and with a mean phonon of 43 meV the length √(ħ/2mω) is 8.7 Å. The polaron is bound by 226 meV, and its mass is 6.1. With the band's anisotropy, the coupling adds to the polaron's mass, to first order, as α = 6.54 would in a round band. By direction and band, the masses run from about 0.44 to 16 or more, so one mass stands for them only roughly. The polaron's mass counts as no value, since at so strong a coupling it rises steeply with any error in α, and the carrier may trap itself.", "Holes, at a point near k = (0.47, 0, 0): the conductivity mass is 2.6, and α uses ⟨√m⟩² = 3.9, over 2 bands. Summed over the polar modes, α is 8.85, and with a mean phonon of 44 meV the length √(ħ/2mω) is 4.7 Å. The polaron is bound by 491 meV, and its mass is 170. With the band's anisotropy, the coupling adds to the polaron's mass, to first order, as α = 9.99 would in a round band. The bands' mixing, which is left out, would make the polaron heavier. By direction and band, the masses run from about 0.43 to 20 or more, so one mass stands for them only roughly. The polaron's binding and mass count as no value, since so strongly coupled a carrier may well trap itself and hop, which a large polaron's model doesn't describe. The conductivity mass and the polaron's mass are unsure, since they depend on how the band is interpolated and averaged between the calculated directions.", "Each band within 0.12 eV of an edge is calculated out to 0.4 Å⁻¹ from it, and interpolated smoothly between the calculated directions. The conductivity mass is from the carriers' mean squared speed in those bands, by Boltzmann's weights. Their kT is set to two fifths of the phonons' energy, so that a parabolic band's current would be carried at that energy.", "For the coupling and the range of masses, a band is taken as a parabola in each direction, which understates α and the polaron's mass where it flattens further out. Where it doesn't reach the phonons' energy, the parabola is fitted where it comes nearest to that, and is rough. In the coupling, a split-off band counts by its Boltzmann factor at 300 K, or is left out if it's over 0.04 eV away and flat in some direction. A polaron's mass is the conductivity mass times the factor that Feynman's whole solution gives for the ellipsoid that best fits its band.", "The remaining notes are on the crystal's structure and ground state.", "Without spin–orbit coupling, a wide gap in r²SCAN of an oxide of Bi is typically within about 10% of the measured edge of absorption."]}, "run_times": {"this_property": ["r²SCAN DFPT Γ-point phonons, permittivity and Born charges with their ground state (20 atoms, 48 k-points, further k-points of its own for the field's response): 66 s on 16 vCPUs (Intel Xeon).", "r²SCAN single point with band energies, 2 runs (20 atoms, 48 k-points, bands at 98 k-points): 9 s each on 16 vCPUs (AMD EPYC).", "Together these used 22 vCPU-minutes."]}}